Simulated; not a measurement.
{"formula": "CuHgNiF6", "space_group": "P4_2nm", "property": "electric field gradients and quadrupole couplings", "method": {"name": "r²SCAN+U (U = 3 eV on Cu and 2.4 eV on Ni)", "program": "our DFT code", "known_error": "These runs use our DFT code's usual PAW data, as the ground state did."}, "notes": ["The gradients are for atoms at rest. Vzz is the tensor's principal value of largest size. A coupling is the size of eQVzz/h, for the isotope's tabulated quadrupole moment Q (Stone, IAEA, INDC(NDS)-0833, 2021). A site's number counts its element's sites in the structure's order.", "Spin–orbit coupling is left out, which can move the gradients at and beside Hg. In our tests it moved some heavy elements' by next to nothing, and Bi's in Bi₂Se₃ by over half.", "We haven't compared a gradient at Hg with measurement, so the known error doesn't cover it.", "The gradients are those of the magnetic state, whose order, uneven filling of the orbitals or slight distortion can give a site a gradient or an asymmetry that the structure's symmetry forbids. Where it makes a site's atoms differ, the largest is given. An NQR line leaves out the hyperfine field of that order, which would split it.", "The remaining notes are on the crystal's structure and ground state.", "In our tests on five chlorides and bromides, the gap in r²SCAN with a U was up to 1.5 eV too narrow. We have tested no fluoride, whose gap may be several eV too narrow.", "r²SCAN+U can choose the wrong magnetic order, or give one to a crystal that really has none.", "Where Cu is beyond divalent, the gap and the moments can be false: r²SCAN with a U gave both to LaCuO₃, whose films are paramagnetic metals (Wang et al., arXiv:2504.07369, 2025)."], "caution": "Some of these results are doubtful; see the notes after them.", "values": {"sites": {"Cu": {"Vzz_1e21_V_per_m2": 29.6, "asymmetry": 0.13, "isotope": "63Cu", "quadrupole_coupling_size_MHz": 157, "highest_NQR_line_MHz": 78.9}, "Hg": {"Vzz_1e21_V_per_m2": -15.4, "asymmetry": 0.87, "Vzz_axis": "at right angles to c (towards a neighbouring F)", "isotope": "201Hg", "quadrupole_coupling_size_MHz": 144, "highest_NQR_line_MHz": 80.8}, "Ni": {"Vzz_1e21_V_per_m2": -4.67, "asymmetry": 0.02, "isotope": "61Ni", "quadrupole_coupling_size_MHz": 18.3, "highest_NQR_line_MHz": 9.15}, "F1": {"Vzz_1e21_V_per_m2": -8.95, "asymmetry": 0.57}, "F2": {"Vzz_1e21_V_per_m2": -9.43, "asymmetry": 0.69}, "F3": {"Vzz_1e21_V_per_m2": 10.5, "asymmetry": 0.94}}}, "structure": {"cell": {"a": 4.811, "c": 9.962}, "sites": [["Cu", "2a", 0, 0, 0], ["Hg", "2a", 0, 0, 0.3288], ["Ni", "2a", 0, 0, 0.66], ["F", "4c", 0.1781, 0.1781, 0.8237], ["F", "4c", 0.2132, 0.2132, 0.1463], ["F", "4c", 0.218, 0.218, 0.5134]], "relaxed_in": "r²SCAN+U (U = 3 eV on Cu and 2.4 eV on Ni)", "starting_structure": "a calculated one from the Alexandria database"}, "ground_state": {"method": "r²SCAN+U", "program": "our DFT code", "energy_above_hull_meV_per_atom": 53, "magnetic_order": "ferrimagnetic", "kind_of_order_is_decided_in_this_method": false}, "notes_on_the_results": {"notes": ["The gradient at Ni is less sure than the known error says. In our repeats of gradients over 0.3 × 10²¹ V/m² that passed our other checks, our DFT code's and VASP's sizes differed by over a quarter at 17 of 48 sites of Ni, against 4% of the sites of most other elements.", "Where the asymmetry is near 1, Vzz's sign and axis say little.", "The remaining notes are on the crystal's structure and ground state.", "The magnetic order is undecided, since the lowest states are too close to rank with confidence.", "The electrons with a U may settle in several states, and this is the lowest that a search found in this cell."]}, "run_times": {"this_property": ["Our DFT code, r²SCAN+U single point with electric field gradients (18 atoms, 192 k-points, spin-polarised): 95 s on 4 vCPUs (Intel Xeon)."]}}